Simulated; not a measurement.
{"step": "TiF4* → TiF3* + F*", "covered_by": "H*, 12 in the cell, or 8.8 a nm²", "face": "γ-TiAl(110)", "about": "Part of a network of reactions for the thermal atomic layer deposition of TiAl on itself. The slab was cut from the crystal at rev-vdW-DF2's lattice (a = 2.808, c = 4.064 Å), and is 8.4 Å thick, with its lowest 57% of atoms held and Al outermost. Its indices are those of the usual four-atom cell, whose a is √2 times that one. In rev-vdW-DF2 it had the lowest surface energy, by only 1 to 3%, of 8 endings of 5 low-index faces that aren't polar, each in its smallest cell, at chemical potentials midway between those of the film's equilibria with its two neighbouring solids. In rev-vdW-DF2's tests of this slab with Cl, CO and an adatom, a finer k-mesh than the energies' moved an energy of adsorption by up to 0.02 eV (1.3%), a wider cell (where the site was the same) by 0.02 eV (1.4%), and more held layers by 0.09 eV (6.0%), where the percentages are of those energies' mean size. The film is taken to be this form of the crystal, though it may grow in another, or be amorphous. The clean slab has no moment in rev-vdW-DF2, but r²SCAN+rVV10 has a magnetic state that is 5 meV an atom lower, which isn't used.", "method": "Plane-wave PAW DFT in our DFT code. rev-vdW-DF2 made the structures and vibrations, from starts that learned potentials proposed, and r²SCAN+rVV10, optB88-vdW and RPBE are single points on those structures. optB88-vdW is close kin to rev-vdW-DF2, so their agreement shows little. RPBE has no dispersion, so it binds large fragments too weakly, to the slab and to each other. A star marks what is adsorbed. Energies are electronic, with no zero-point energy unless they say so. PET-MAD ran with D3 dispersion. The slab is Al48Ti36, with its lowest 48 atoms held, in a cell of 1.37 nm² by 22.5 Å, with a dipole correction. Its k-mesh is 2×2 shifted for structures and 3×3 for energies, which are extrapolated from a Gaussian smearing of 0.2 eV. Each energy had a search for lower electronic states. rev-vdW-DF2's also tested for a magnet, and the other methods have spin only where it found one. In a bond or a structure the slab's atoms are marked (s) and the layer's (l), and z is from the slab's highest atom under the layer alone. Atoms count as bonded within 1.22 times the sum of their covalent radii plus 0.1 Å, and hollows of different stacking aren't told apart. Wavenumbers are with the slab held still, so by the reduced mass the stretch of a bond to one of its atoms is too low, by up to about half where that atom is much the lighter. The layer is held still too, so the stretch of a heavy atom's bond to one of its light atoms can be several times too low. The layer's copies are spectators, and whatever the equation names is added to them. Every structure has that same count, which stay whole on the slab but are arranged anew, and its energy is taken against the layer alone, as its own search arranged it, which needn't be the lowest way. What is added can squeeze the spectators into the rest of a small cell, which can cost more than on a wide face at this coverage. Only a metal atom that is added, bare or in a complex, may bond to spectators, and not if one of its ligands is their like. Any other bond to one counts as another species, and so as another step. Whether such a layer would form, or last at a process's temperature, isn't tested here. Each reactant and product is at its lowest found, in a cell of its own with the whole layer. But TiF4* was sought by landing the free molecule, so a lower form may lie behind a barrier. A path may pass through such a form, and the values still count from the given one.", "the_layer_alone_in_rev-vdW-DF2": {"copies_by_their_bonds": {"H to 1 Al and 2 Ti": 12}}, "search": "The learned potential PET-MAD began 18 scans and 40 guesses with the bonds half made, tried tops in 64 further arrangements of the spectators, and refined the lowest. DFT tried 3 of its lowest paths, and a lower one may exist. Moves between sites, of the spectators too, are taken to be faster than the step.", "known_errors": ["Against 15 barriers of small molecules on Ru, Rh, Ir and NiAl, derived from measurements (three are those of functionals that match molecular beams, one of them RPBE), the mean absolute error was 0.41 eV (46% of the mean size) in rev-vdW-DF2, 0.50 (55%) in r²SCAN+rVV10, 0.35 (39%) in optB88-vdW and 0.16 (18%) in RPBE. On average rev-vdW-DF2 put the 7 from the gas 0.56 eV (77%) too low, the 5 splittings on the surface 0.29 eV (31%) too low and the 3 recombinations 0.28 eV (22%) too high. In rev-vdW-DF2, 29 differences between them of over 0.2 eV (0.87 on average) were 58% off, and 86% had the right sign. So rev-vdW-DF2 missed our pass mark (0.2 eV and 25%, with differences under 50% off and 85% right in sign). RPBE met it. Trends between faces are barely tested. No measured case had a halogen, a precursor or a large ligand, or was on Mo or a silicide.", "In all 26 whole reactions that were checked against tabulated enthalpies (of metal halides, carbonyls and RuO₄), all four methods put the way from the gaseous precursor to the film too far uphill, by a mean 1.6 to 1.9 eV a molecule (47% to 57% of the mean size). Their spread doesn't show this error, and how it's shared among the steps is unknown.", "That check is of clean faces. Among spectators only two values were checked, water's binding among O on Ru and CO's barrier to burning among O on Rh (with 0.44 of a layer, against the measured 0.5), and the mean absolute error was 0.18 eV (20% of the mean size) in rev-vdW-DF2, 0.33 (37%) in r²SCAN+rVV10, 0.18 (21%) in optB88-vdW and 0.27 (30%) in RPBE. These are too few for a pass.", "A lower arrangement may exist. A fragment that is no step's reactant has seldom had such a start.", "Of 161 random states and tops on covered faces, a search twice as long from another seed found one lower by over 0.1 eV for 29 (18%), by 1.12 eV at most, and only a higher one for 25. It found one for 1 of the 2 that had none.", "In 14 random cases with no spin in the narrower cells, VASP's r²SCAN+rVV10 gave the saddles' heights over their two ends within 0.008 eV of this program's on average (1.0% of their mean size), and 0.04 eV at worst."], "outcome": "The top is a saddle that was converged on DFT's forces, with a negative curvature along its mode. DFT relaxations from its two sides gave the structures before and after it. Those could stop at 0.05 eV/Å, so either may be a shelf and no true minimum.", "top_above_the_reactants_eV": {"covered": {"rev-vdW-DF2": 1.17, "r²SCAN+rVV10": 1.34, "optB88-vdW": 1.19, "RPBE": 1.1, "range": "0.24 eV, 20% of their mean size (0.17 eV without RPBE)"}, "clean": {"rev-vdW-DF2": 1.06, "r²SCAN+rVV10": 1.24, "optB88-vdW": 1.08, "RPBE": 1.0}}, "top_above_the_free_molecule_eV": {"covered": {"rev-vdW-DF2": -1.34, "r²SCAN+rVV10": -1.5, "optB88-vdW": -1.69, "RPBE": -0.68, "range": "1.01 eV, 78% of their mean size (0.35 eV without RPBE)", "signs": "agree"}, "clean": {"rev-vdW-DF2": -1.44, "r²SCAN+rVV10": -1.65, "optB88-vdW": -1.58, "RPBE": -0.49}}, "rise_of_the_top_from_the_clean_face_eV": {"rev-vdW-DF2": 0.1, "r²SCAN+rVV10": 0.15, "optB88-vdW": -0.11, "RPBE": -0.2, "range": "0.35 eV, 250% of their mean size (0.26 eV without RPBE)", "signs": "differ"}, "entrance": "PET-MAD pressed the molecule through the layer onto the slab and lifted it off in several ways, and DFT relaxed only the highest point of the lowest one or two, with the height of its centre held and springs that keep its bonds from stretching far, which can raise it. A point whose layer then moved by over 0.8 Å is passed over, so the easiest way in may be lower. It lay 1.9 Å from the slab, and at -0.46 eV against the free molecule in rev-vdW-DF2. So no clear barrier over the gas was seen, but the potential may hide one further in. The layer moved by up to 0.3 Å in that relaxation, so a point further in may lie higher.", "rates": {"about": "By transition-state theory, at kT/h over the highest in free energy of the top and the two sides, with no tunnelling, diffusion or count of equivalent paths. Where two fragments meet, a constant is per site, and is to be multiplied by both coverages. The adsorbate's atoms vibrate harmonically on a rigid slab, with imaginary modes and those under 50 cm⁻¹ raised to that, which understates the entropy of what is loosely bound. They leave out the layer's own vibrations and the entropy of its arrangements. The products apart have no energy here, so no rise to them is counted.", "°C": [200, 300, 400], "forward": {"rev-vdW-DF2_zero_point_change_to_the_top_eV": -0.04, "rev-vdW-DF2_prefactor_over_the_top_at_300_°C_per_s": "1.8e+13", "log10_rate_constant_per_s": {"rev-vdW-DF2": [1.1, 3.3, 4.8], "r²SCAN+rVV10": [-0.7, 1.8, 3.5], "optB88-vdW": [0.9, 3.1, 4.7], "RPBE": [1.9, 3.9, 5.3], "range": [2.6, 2.1, 1.8], "range_without_RPBE": [1.8, 1.5, 1.3]}}, "from_the_gas": {"about": "Of an ideal gas that is trapped at every collision, and then either leaves or takes this step, on 15 sites a nm². It assumes a free way to where the path begins, which may be a ready hole in the layer, so the real chance may be orders of magnitude lower.", "collisions_per_site_and_s_at_10_Pa": [7300.0, 6600.0, 6100.0], "log10_chance_per_collision_if_the_way_in_is_free": {"rev-vdW-DF2": [0.0, 0.0, 0.0], "r²SCAN+rVV10": [0.0, 0.0, 0.0], "optB88-vdW": [0.0, 0.0, 0.0], "RPBE": [0.0, 0.0, -0.1], "range": [0.0, 0.0, 0.1], "range_without_RPBE": [0.0, 0.0, 0.0]}}}, "in_rev-vdW-DF2": {"apart": {"TiF4*": "Ti to 4 Al and 1 Ti; F to 1 Al (×4)"}, "along_the_path": {"before": {"eV_against_the_top_on_the_structures_mesh": -1.16, "parting_Ti1–F4_Å": 2.01, "bonded": "Ti to 4 Al and 1 Ti; F to 1 Al (×4)"}, "top": {"eV_against_the_top_on_the_structures_mesh": 0.0, "parting_Ti1–F4_Å": 3.29, "bonded": "Ti to 4 Al and 1 Ti; F to 1 Al (×3); F to 2 Al"}, "after": {"eV_against_the_top_on_the_structures_mesh": -0.15, "parting_Ti1–F4_Å": 3.81, "bonded": "Ti to 4 Al and 1 Ti; F to 1 Al (×3); F to 2 Al"}}, "at_the_top": {"bonds_to_the_slab_Å": {"Ti1–Ti(s)": [2.66], "Ti1–Al(s)": [2.7, 2.74, 2.76, 2.93], "F2–Al(s)": [1.89], "F3–Al(s)": [1.88], "F4–Al(s)": [1.81, 2.31], "F5–Al(s)": [1.86]}, "own_bonds_Å": {"Ti1–F2": 1.98, "Ti1–F3": 1.98, "Ti1–F5": 1.98}, "bader_charge_e": -2.3, "bader_charges_e": {"Ti1": 1.16, "F2": -0.84, "F3": -0.84, "F4": -0.95, "F5": -0.83}, "work_function_eV": {"the_layer_alone": 3.82, "with_it": 4.56}, "wavenumbers_cm-1": "167i 118 124 129 140 149 192 211 281 292 328 416 440 449 496", "to_the_nearest_spectators_Å": ["F4–H(l) 2.66", "F5–H(l) 2.82", "F4–H(l) 2.89"], "structure_Å": "Ti1 0.00 0.00 1.51; F2 -1.60 1.05 2.00; F3 1.33 -1.40 1.93; F4 -2.01 -2.61 1.52; F5 1.44 1.28 1.93; Ti(s) -0.11 -0.04 -1.15; Al(s) -2.01 -1.56 0.06; Al(s) 1.77 -1.55 0.11; Al(s) -1.97 1.40 0.18; Al(s) 1.77 1.50 0.12; Al(s) -2.14 -4.36 0.01; H(l) -3.84 -1.44 0.01; H(l) 3.59 1.40 0.10; H(l) -0.21 -4.27 -0.02"}}, "run_times": ["a search for a fragment's layers with the learned potential PET-MAD (116 atoms): 2,488 s on 16 vCPUs (AMD EPYC).", "anneals by molecular dynamics, and relaxations with a learned potential, and not DFT (96 atoms): 141 s on one shared H100.", "relaxations with a learned potential, and not DFT (96 atoms): 1 s on one shared H100.", "rev-vdW-DF2 relaxation of a slab in our DFT code, 5 runs (96 atoms): 57 to 136 s each on 16 vCPUs (AMD EPYC, Intel Xeon).", "rev-vdW-DF2 single point on a slab in our DFT code, with a search for lower electronic states, 3 runs (96 to 101 atoms): 47 to 519 s each on 16 vCPUs (AMD EPYC, Intel Xeon).", "a search for a fragment's poses with the learned potential PET-MAD (89 atoms): 943 s on 16 vCPUs (AMD EPYC).", "a search for a step's saddles with the learned potential PET-MAD, 2 runs (89 to 101 atoms): 727 to 1,007 s each on 16 vCPUs (AMD EPYC).", "a search for a fragment's poses among spectators with the learned potential PET-MAD (101 atoms): 411 s on 16 vCPUs (AMD EPYC).", "rev-vdW-DF2 search for a saddle and its ends in our DFT code, with the learned potential PET-MAD choosing the steps (101 atoms): 1,973 s on 16 vCPUs (Intel Xeon).", "r²SCAN+rVV10 single point on a slab in our DFT code, with a search for lower electronic states, 2 runs (96 to 101 atoms): 167 to 372 s each on 16 vCPUs (AMD EPYC, Intel Xeon).", "optB88-vdW single point on a slab in our DFT code, with a search for lower electronic states, 2 runs (96 to 101 atoms): 72 to 100 s each on 16 vCPUs (AMD EPYC, Intel Xeon).", "RPBE single point on a slab in our DFT code, with a search for lower electronic states, 2 runs (96 to 101 atoms): 48 to 56 s each on 16 vCPUs (AMD EPYC, Intel Xeon).", "rev-vdW-DF2 force constants of an adsorbate by finite differences in our DFT code (101 atoms): 641 s on 16 vCPUs (Intel Xeon)."]}